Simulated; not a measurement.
{"formula": "Mn(C16H14O2N2)Cl·H2O", "space_group": "P2_1", "property": "a calculation that gave no result", "of": {"calculation": "magnetocrystalline anisotropy", "settings": {"functional": "r2SCAN", "self-consistent": false}}, "method": {"name": "magnetocrystalline anisotropy, for the crystal as relaxed in r²SCAN+rVV10", "program": "dft"}, "notes": ["The remaining notes are on the crystal's structure and ground state.", "Without a U, the gap in r²SCAN+rVV10 of a compound with moments on an open d shell can be several times too narrow.", "r²SCAN+rVV10 can choose the wrong magnetic order, or give one to a crystal that really has none."], "structure": {"cell": {"a": 10.218, "b": 6.585, "c": 11.558, "beta": 104.72}, "sites": [["N", "2a", 0.1078, -0.0031, 0.283], ["N", "2a", 0.3076, 0.0458, 0.474], ["H", "2a", 0.0037, 0.8572, 0.1293], ["H", "2a", 0.0554, 0.5572, 0.5263], ["H", "2a", 0.0566, 0.0371, 0.5855], ["H", "2a", 0.1235, 0.7509, 0.397], ["H", "2a", 0.1393, 0.5079, 0.0367], ["H", "2a", 0.1561, 0.1449, 0.8128], ["H", "2a", 0.1758, 0.6959, 0.2657], ["H", "2a", 0.2391, 0.7066, 0.667], ["H", "2a", 0.289, 0.7866, 0.132], ["H", "2a", 0.2939, 0.1086, 0.0218], ["H", "2a", 0.3616, 0.6749, 0.8794], ["H", "2a", 0.3703, 0.7426, 0.4567], ["H", "2a", 0.3789, 0.9135, 0.3386], ["H", "2a", 0.4415, 0.9368, 0.625], ["H", "2a", 0.4848, 0.3567, 0.9553], ["H", "2a", 0.4893, 0.0747, 0.8132], ["Mn", "2a", 0.1679, 0.2359, 0.3853], ["C", "2a", 0.021, -0.002, 0.1806], ["C", "2a", 0.0572, 0.6704, 0.8722], ["C", "2a", 0.0618, 0.8529, 0.8073], ["C", "2a", 0.1406, 0.6497, 0.9888], ["C", "2a", 0.1499, 0.008, 0.8634], ["C", "2a", 0.1768, 0.811, 0.3338], ["C", "2a", 0.2248, 0.8053, 0.0425], ["C", "2a", 0.2286, 0.9855, 0.9793], ["C", "2a", 0.2936, 0.5682, 0.7001], ["C", "2a", 0.2907, 0.4087, 0.6187], ["C", "2a", 0.32, 0.8684, 0.4013], ["C", "2a", 0.3626, 0.5493, 0.819], ["C", "2a", 0.3637, 0.2277, 0.6615], ["C", "2a", 0.3726, 0.0595, 0.5849], ["C", "2a", 0.4317, 0.3704, 0.8618], ["C", "2a", 0.433, 0.2131, 0.7832], ["O", "2a", 0.0081, 0.3789, 0.3044], ["O", "2a", 0.0355, 0.1075, 0.5088], ["O", "2a", 0.222, 0.4354, 0.5071], ["Cl", "2a", 0.3105, 0.3463, 0.2529]], "relaxed_in": "r²SCAN+rVV10", "starting_structure": "a measured one from the Crystallography Open Database"}, "ground_state": {"method": "r²SCAN+rVV10", "program": "dft", "energy_above_hull_meV_per_atom": 183, "magnetic_order": "antiferromagnetic"}, "notes_on_the_results": {"notes": ["The anisotropy is not settled, since second variation comes out unstable, and self-consistent runs alone aren't made for an order of so low a symmetry. The finest k-mesh has 18 points, with a smearing of 0.05 eV. An unstable response may be the method's fault, or the calculated collinear order may be no minimum."]}, "run_times": {"this_calculation": ["r²SCAN single point with force-theorem magnetic anisotropy, stopped by an error, 2 runs (78 atoms, 18 k-points, spin-polarised): 9.7 to 13 min each on 16 vCPUs (Intel Xeon).", "r²SCAN single point with force-theorem magnetic anisotropy, stopped by an error (78 atoms, 18 k-points, spin-polarised): 7.0 min on 32 vCPUs (Intel Xeon).", "r²SCAN single point (78 atoms, 18 k-points, spin-polarised): 2.9 min on 16 vCPUs (Intel Xeon).", "pymatgen, Ewald sums of magnetic dipoles: 2 s on 4 vCPUs (AMD EPYC).", "Together these used 11 vCPU-hours."]}}